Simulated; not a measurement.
{"step": "cyclo[CCCH2CH2CHCHCH2CH2]* → cyclo[CCCH2CH2CHCHCH2CH]* + H*", "face": "Ru(0001)", "about": "Part of a network of reactions for the thermal atomic layer deposition of Ru on itself. The slab was cut from the crystal at rev-vdW-DF2's lattice (a = 2.711, c = 4.276 Å), and is 6.4 Å thick, with its lowest 50% of atoms held. In rev-vdW-DF2's tests of this slab with Cl, CO and an adatom, a finer k-mesh than the energies' moved an energy of adsorption by up to 0.01 eV (0.5%), a wider cell (where the site was the same) by 0.01 eV (0.6%), and more held layers by 0.07 eV (3.3%), where the percentages are of those energies' mean size.", "method": "Plane-wave PAW DFT in our DFT code. rev-vdW-DF2 made the structures and vibrations, from starts that learned potentials proposed, and r²SCAN+rVV10, optB88-vdW and RPBE are single points on those structures. optB88-vdW is close kin to rev-vdW-DF2, so their agreement shows little, and RPBE has no dispersion, so it binds large fragments too weakly. A star marks what is adsorbed. Each fragment is alone in its cell on a clean face, where a film that grows is crowded and rough. Energies are electronic, with no zero-point energy unless they say so. The slab is Ru64, with its lowest 32 atoms held, in a cell of 1.02 nm² by 25 Å, with a dipole correction. Its k-mesh is 2×2 shifted for structures and 3×3 shifted for energies, which are extrapolated from a Gaussian smearing of 0.2 eV. Each energy had a search for lower electronic states. rev-vdW-DF2's also tested for a magnet, and the other methods have spin only where it found one. Wavenumbers are with the slab held still, so by the reduced mass the stretch of a bond to one of its atoms is too low, by up to about half where that atom is much the lighter. Reactants and products are each at their lowest found, and apart, from runs that aren't among those timed here. Atoms count as bonded within 1.22 times the sum of their covalent radii plus 0.1 Å, and hollows of different stacking aren't told apart.", "search": "The learned potential PET-MAD began 18 scans and 40 guesses with the bonds half made, and refined the lowest, which it also tried at 24 other places. Another learned potential climbed from 32 copies of the lowest tops. DFT tried 2 of the lowest paths, and a lower one may exist. Moves between sites and conformers are taken to be faster than the step. One calculator jumped between all these structures, which is the likely cause of any warning on its trajectory's energy.", "known_errors": ["Against 15 barriers of small molecules on Ru, Rh, Ir and NiAl, derived from measurements (three are those of functionals that match molecular beams, one of them RPBE), the mean absolute error was 0.41 eV (46% of the mean size) in rev-vdW-DF2, 0.50 (55%) in r²SCAN+rVV10, 0.35 (39%) in optB88-vdW and 0.16 (18%) in RPBE. On average rev-vdW-DF2 put the 7 from the gas 0.56 eV (77%) too low, the 5 splittings on the surface 0.29 eV (31%) too low and the 3 recombinations 0.28 eV (22%) too high. In rev-vdW-DF2, 29 differences between them of over 0.2 eV (0.87 on average) were 58% off, and 86% had the right sign. So rev-vdW-DF2 missed our pass mark (0.2 eV and 25%, with differences under 50% off and 85% right in sign). RPBE met it. Trends between faces are barely tested. No measured case had a halogen, a precursor or a large ligand, or was on Mo or a silicide.", "A random 162 steps were searched again on PET-MAD alone, about three times as hard and from another seed. In rev-vdW-DF2 its top was over 0.1 eV lower (about 14% of a typical barrier) in 24, and that much higher in 11. Only 10 of the lower ones were converged saddles that lead to the products, and those were at most 0.5 eV lower.", "As a test of the program alone, VASP made r²SCAN+rVV10 single points on the same structures for 1099 steps of smaller fragments without spin. Its barriers differed from our DFT code's by a mean 0.004 eV (0.6% of their mean size), and by at most 0.03."], "outcome": "The top is a saddle that was converged on DFT's forces, with a negative curvature along its mode. DFT relaxations from its two sides gave the structures before and after it. Those could stop at 0.05 eV/Å, so either may be a shelf and no true minimum.", "top_above_the_reactants_eV": {"rev-vdW-DF2": 0.29, "r²SCAN+rVV10": 0.3, "optB88-vdW": 0.44, "RPBE": 0.49, "range": "0.20 eV, 53% of their mean size (0.15 eV without RPBE)"}, "reaction_energy_eV": {"rev-vdW-DF2": -0.34, "r²SCAN+rVV10": -0.36, "optB88-vdW": -0.2, "RPBE": -0.14, "range": "0.22 eV, 85% of their mean size (0.16 eV without RPBE)", "signs": "agree"}, "rates": {"about": "By transition-state theory, at kT/h over the highest in free energy of the top and the two sides, with no tunnelling, diffusion or count of equivalent paths. Where two fragments meet, a constant is per site, and is to be multiplied by both coverages. The adsorbate's atoms vibrate harmonically on a rigid slab, with imaginary modes and those under 50 cm⁻¹ raised to that, which understates the entropy of what is loosely bound.", "°C": [200, 300, 400], "forward": {"rev-vdW-DF2_zero_point_change_to_the_top_eV": -0.17, "rev-vdW-DF2_prefactor_over_the_top_at_300_°C_per_s": "4.1e+12", "log10_rate_constant_per_s": {"rev-vdW-DF2": [11.2, 11.5, 11.8], "r²SCAN+rVV10": [11.1, 11.4, 11.7], "optB88-vdW": [9.6, 10.2, 10.7], "RPBE": [9.1, 9.8, 10.3], "range": [2.1, 1.7, 1.5], "range_without_RPBE": [1.6, 1.3, 1.1]}}, "backward": {"rev-vdW-DF2_zero_point_change_to_the_top_eV": -0.01, "rev-vdW-DF2_prefactor_over_the_top_at_300_°C_per_s": "1.0e+13", "log10_rate_constant_per_s": {"rev-vdW-DF2": [6.3, 7.5, 8.4], "r²SCAN+rVV10": [6.0, 7.2, 8.1], "optB88-vdW": [6.2, 7.4, 8.3], "RPBE": [6.3, 7.5, 8.4], "range": [0.3, 0.3, 0.3], "range_without_RPBE": [0.3, 0.3, 0.3]}}}, "in_rev-vdW-DF2": {"apart": {"cyclo[CCCH2CH2CHCHCH2CH2]*": "C to 2 Ru (×4); H to 1 Ru (×2)", "cyclo[CCCH2CH2CHCHCH2CH]*": "C to 3 Ru (×2); C to 2 Ru; H to 1 Ru; C to 1 Ru (×2)", "H*": "H to 3 Ru"}, "along_the_path": {"before": {"eV_against_the_top_on_the_structures_mesh": -0.26, "parting_C3–H5_Å": 1.16, "bonded": "C to 3 Ru (×2); C to 1 Ru (×2); H to 1 Ru (×2); C to 2 Ru"}, "top": {"eV_against_the_top_on_the_structures_mesh": 0.0, "parting_C3–H5_Å": 1.57, "bonded": "C to 3 Ru (×2); C to 1 Ru (×2); H to 1 Ru (×2); C to 2 Ru"}, "after": {"eV_against_the_top_on_the_structures_mesh": -0.5, "parting_C3–H5_Å": 2.44, "bonded": "C to 3 Ru (×2); C to 1 Ru (×2); H to 3 Ru; C to 2 Ru; H to 1 Ru"}}, "at_the_top": {"bonds_to_the_slab_Å": {"C1–Ru(s)": [2.13, 2.17, 2.3], "C2–Ru(s)": [2.06, 2.16, 2.17], "C3–Ru(s)": [2.25], "H5–Ru(s)": [1.69], "C9–Ru(s)": [2.2], "C11–Ru(s)": [2.18, 2.37], "H12–Ru(s)": [1.89]}, "own_bonds_Å": {"C1–C2": 1.45, "C2–C3": 1.46, "C3–C6": 1.52, "C6–C9": 1.52, "C9–C11": 1.5, "C11–H12": 1.17, "C11–C13": 1.55, "C1–C16": 1.52, "C13–C16": 1.55}, "bader_charge_e": -0.95, "bader_charges_e": {"C1": -0.32, "C2": -0.4, "C3": -0.07, "C6": 0.06, "C9": -0.13, "C11": -0.19, "C13": 0.04, "C16": 0.06}, "work_function_eV": {"clean": 5.3, "with_it": 4.17}, "d_band_centre_of_the_bonded_atoms_when_clean_eV": -1.46, "largest_move_of_a_slab_atom_Å": 0.18, "wavenumbers_cm-1": "934i 128 149 169 207 236 241 281 329 378 407 449 472 485 521 619 647 680 742 760 830 847 872 910 955 980 998 1040 1044 1078 1102 1157 1167 1183 1192 1240 1255 1279 1293 1324 1388 1399 1409 1437 1771 2214 2843 2867 2907 2918 2930 2946 2985 2991", "structure_Å": "C1 0.00 0.00 1.58; C2 0.21 1.42 1.41; C3 0.07 2.61 2.25; H4 0.95 2.82 2.88; H5 0.34 3.96 1.50; C6 -1.26 2.88 2.93; H7 -1.24 2.39 3.93; H8 -1.36 3.96 3.11; C9 -2.47 2.39 2.15; H10 -3.40 2.81 2.57; C11 -2.58 0.91 1.92; H12 -3.73 0.68 1.88; C13 -2.07 -0.15 2.93; H14 -2.56 -1.11 2.65; H15 -2.44 0.10 3.95; C16 -0.54 -0.39 2.96; H17 -0.05 0.23 3.73; H18 -0.33 -1.44 3.19; Ru(s) 1.59 0.69 0.07; Ru(s) -1.37 0.70 0.12; Ru(s) 0.12 -1.56 0.08; Ru(s) 0.13 3.11 0.06; Ru(s) -2.61 3.10 0.07; Ru(s) -3.95 0.71 0.01"}}, "run_times": ["a search for a fragment's poses with the learned potential PET-MAD (82 atoms): 673 s on 16 vCPUs (Intel Xeon).", "a search for a step's saddles with the learned potential PET-MAD (82 atoms): 663 s on 16 vCPUs (Intel Xeon).", "rev-vdW-DF2 search for a saddle and its ends in our DFT code, with the learned potential PET-MAD choosing the steps (82 atoms): 1,722 s on 16 vCPUs (Intel Xeon).", "rev-vdW-DF2 relaxation of a slab in our DFT code (64 atoms): 29 s on 16 vCPUs (AMD EPYC).", "rev-vdW-DF2 single point on a slab in our DFT code, with a search for lower electronic states, 3 runs (64 to 82 atoms): 18 to 329 s each on 16 vCPUs (AMD EPYC).", "r²SCAN+rVV10 single point on a slab in our DFT code, with a search for lower electronic states, 2 runs (64 to 82 atoms): 115 to 226 s each on 16 vCPUs (AMD EPYC, Intel Xeon).", "optB88-vdW single point on a slab in our DFT code, with a search for lower electronic states, 2 runs (64 to 82 atoms): 35 to 121 s each on 16 vCPUs (AMD EPYC, Intel Xeon).", "RPBE single point on a slab in our DFT code, with a search for lower electronic states, 2 runs (64 to 82 atoms): 31 to 147 s each on 16 vCPUs (AMD EPYC, Intel Xeon).", "searches for saddles and their ends with a learned potential, and not DFT (82 atoms): 19 s on one shared H100.", "rev-vdW-DF2 force constants of an adsorbate by finite differences in our DFT code, 3 runs (82 atoms): 558 to 1,657 s each on 16 vCPUs (AMD EPYC, Intel Xeon)."]}